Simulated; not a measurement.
{"formula": "GdAgGe", "space_group": "P-62m", "property": "relaxed structure and ground state", "method": {"name": "rVV10", "program": "VASP 6.6.1", "in_general": "The crystal is relaxed with density functional theory in VASP, a plane-wave PAW code, using rVV10, a nonlocal van der Waals functional, with spin. DFT starts from a learned potential's guess (PET-MAD or PET-OMat) where that lies near the starting structure, and from the starting structure too where the guess goes far. A few collinear magnetic orders are tried wherever a moment survives, and the relaxation keeps the starting symmetry unless such an order lowers it. All this is at 0 K, for perfectly ordered crystals, without zero-point energy, spin–orbit coupling or a Hubbard U. VASP gives the energies, forces and stresses, and our own optimiser moves the atoms and the cell, with the stress corrected for the finite cutoff."}, "values": {"volume_Å3_per_atom": 21.82, "density_g_per_cm3": 8.57, "formation_energy_eV_per_atom": -0.612, "band_gap_eV": 0.0, "magnetic_order": "ferromagnetic", "net_spin_moment_μB_per_formula_unit": 7.03, "largest_atomic_spin_moment_μB": 6.95}, "structure": {"cell": {"a": 7.281, "c": 4.277}, "sites": [["Gd", "3f", 0.4149, 0, 0], ["Ag", "3g", 0.7486, 0, 0.5], ["Ge", "1a", 0, 0, 0], ["Ge", "2d", "1/3", "2/3", 0.5]], "relaxed_in": "rVV10", "starting_structure": "a measured one from the Crystallography Open Database", "before_relaxation": {"space_group": "P-62m", "cell": {"a": 7.165, "c": 4.234}, "sites": [["Gd", "3f", 0.4167, 0, 0], ["Ag", "3g", 0.7513, 0, 0.5], ["Ge", "1a", 0, 0, 0], ["Ge", "2d", "1/3", "2/3", 0.5]]}}, "measured": ["Measured at an unlisted temperature: a = 7.165 Å and c = 4.234 Å (Gibson et al., Journal of Alloys and Compounds, 1996; COD 1509361). The relaxed volume is 4.3% larger. In the measured cell, the relaxed fractional coordinates put every atom within 0.02 Å of its measured place."], "notes_on_the_results": {"notes": ["Relaxed GdAgGe: space group P-62m, 9 atoms in the primitive cell, 21.82 Å³ per atom, 8.57 g/cm³", "Neighbours: Gd has 5 Ge (1 at 3.02 and 4 at 3.06 Å), 6 Ag (2 at 3.24 and 4 at 3.39 Å) and 4 Gd at 3.80 Å. Ag has 4 Ge (2 at 2.77 and 2 at 2.81 Å), 2 Ag at 3.17 Å and 6 Gd (2 at 3.24 and 4 at 3.39 Å). Ge1 has 6 Ag at 2.81 Å and 3 Gd at 3.02 Å. Ge2 has 3 Ag at 2.77 Å and 6 Gd at 3.06 Å.", "Formation energy: −0.612 eV per atom, from hcp Gd (space group P6_3/mmc, antiferromagnetic in rVV10, unlike the real metal), fcc Ag (space group Fm-3m) and Ge (space group Fd-3m).", "Magnetism: undecided, since the lowest states are too close to rank with confidence. One has opposed spins and no net moment, and the results here are for another, which is ferromagnetic, with a net moment of 7.03 μB per formula unit (μ₀M = 1.252 T). The moments within atomic spheres, whose radii are about 0.4 of each atom's shortest bond and so grow with it, are Gd 6.95, Ge1 −0.03, Ge2 −0.05 μB.", "No state is clearly lower than this one, of those found from nine collinear starts. On the structure relaxed from parallel spins, rougher runs with fewer k-points give the states these energies in meV per Gd, by the share of Gd–Gd pairs that are opposed: 1/3 at 3.80 Å, none at 4.28 Å and 2/3 at 5.23 Å, −1.2; parallel, 0; 2/3 at 3.80 Å, none at 4.28 Å and 2/3 at 5.23 Å, +2.3; 2/3 at 3.80 Å, none at 4.28 Å and none at 5.23 Å, +3.0. With the full k-points, and relaxed only where that promised a gain, the best other state lies 1.3 meV per Gd lower. That is within these runs' error, and here parallel spins are shown. The list leaves out further states, from +5.0 up.", "Band gap (rVV10): none, as the valence and conduction bands overlap, by at least 0.42 eV. The density of states at the Fermi level, averaged over about 0.1 eV, is 0.12 per eV per atom. Its spin polarisation is 14%, in favour of the majority spin."]}, "run_times": {"this_calculation": ["VASP, rVV10 single point, 6 runs (9 atoms, spin-polarised): from 80 s (45 k-points, light settings) to 12 min (324 k-points) on 16 vCPUs, summing to 31 min.", "VASP, rVV10 single point, 8 runs (18 atoms, spin-polarised): from 4.3 min (100 k-points, light settings) to 21 min (162 k-points) on 32 vCPUs, summing to 84 min.", "The learned potential PET-OMat, finite-difference Hessian to precondition DFT's relaxation (9 atoms): 12 s on 4 vCPUs (AMD EPYC).", "VASP, rVV10 relaxation (9 atoms, 112 k-points, spin-polarised, 3 steps): 8.5 min on 16 vCPUs (AMD EPYC).", "VASP, rVV10 single point with band energies, 2 runs (9 atoms, 324 k-points, spin-polarised): 7.7 min (bands at 50 k-points) and 27 min (bands at 355 k-points) on 16 vCPUs (Intel Xeon).", "Together these used 64 vCPU-hours."]}}